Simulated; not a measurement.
{"formula": "TlCoPaS3", "space_group": "Cmcm", "property": "phonon spectrum", "method": {"name": "harmonic phonons by finite displacements in r²SCAN", "program": "The DFT code for the forces and phonopy 4.13 for the interpolation, with our own scripts for the force constants and sums", "known_error": "In our tests on crystals that r²SCAN makes magnetic metals, the highest optical frequency at Γ, without any longitudinal shift, was typically 4% from the measured one and at worst 19% (12 crystals), but it gave a stable ferromagnet (hcp Co) a large imaginary mode in two programs."}, "notes": ["The force constants are from frozen waves at 6 distinct wavevectors, on a superlattice that is at least 7 Å across. The softest waves were calculated again with more k-points.", "The electrons are smeared by 0.15 eV, which weakens any anomaly that comes from the Fermi surface.", "The sums over the modes are given whether or not the crystal survives to each temperature, and leave out anharmonicity, thermal expansion, the electrons' part and the spins' part.", "The forces are those of its calculated ferrimagnetic order at 0 K.", "The k-points can move a metal's low modes far: in our tests a denser mesh raised one by half in one metal, and made a large imaginary one real in another.", "An instability that the Fermi surface causes between the calculated wavevectors could be missed, as could a weak one to a uniform strain.", "The Debye temperature is that of a Debye spectrum with the same mean frequency, and can lie far from the usual one, which rests on the sound waves.", "The dispersion's lines are in the reciprocal axes of the conventional cell, and run from Γ up to the wave that doubles the primitive cell. A point with * is interpolated, which is least sure for the lowest branches, and can make a real mode imaginary. On a superlattice under 10 Å across, a low mode with * can be off by half or more, as one was in our test of HfVGe.", "Wavevectors q are in the reciprocal axes of the conventional cell. After ≡ comes the shortest equivalent one.", "The vibrations are calculated without spin–orbit coupling, which can shift them with such heavy atoms.", "The remaining notes are on the crystal's structure and ground state.", "Few compounds of Pa have been made, so a missing competing phase is likelier than usual.", "A partly filled 5f shell has several states in r²SCAN, and a calculation can end in one that is up to 0.1 eV per atom above the lowest, with another gap and another ranking of the magnetic orders.", "r²SCAN puts the filled 5f levels of protactinium too high and the empty ones too low, which can close a gap, and then makes its magnetic order unreliable.", "Without a U, r²SCAN can turn an insulating sulfide or selenide with moments into a metal, as r²SCAN did GaV₄S₈ in our tests, though most such metals had no gap in HSE06 either.", "r²SCAN can give a metal moments that are too large, or that the real one lacks, and can choose the wrong order.", "r²SCAN puts the magnetic metals Cr, Fe and Co too low in energy beside many of their compounds, so this crystal's energy above the hull may be too high."], "caution": "Some of these results are doubtful; see the notes after them.", "structure": {"cell": {"a": 3.804, "b": 14.631, "c": 10.099}, "sites": [["Tl", "4c", 0, 0.2535, 0.25], ["Co", "4c", 0, 0.5332, 0.25], ["Pa", "4a", 0, 0, 0], ["S", "4c", 0, 0.9378, 0.25], ["S", "8f", 0, 0.3757, 0.5669]], "relaxed_in": "r²SCAN", "starting_structure": "a calculated one from the Alexandria database"}, "values": {"has_imaginary_modes": null, "highest_frequency_cm-1": 319, "optical_frequencies_at_gamma_cm-1": [29, 30, 32, 37, 43, 54, 61, 62, 85, 94, 100, 100, 113, 114, 154, 207, 214, 215, 217, 220, 225, 233, 238, 242, 246, 261, 267, 286, 291, 293, 294, 304, 306], "frequencies_at_zone_boundary_cm-1": {"q = (1/2, 1/2, 0)": [4, 21, 21, 35, 36, 53, 55, 68, 71, 83, 84, 98, 111, 112, 117, 118, 139, 145, 225, 227, 228, 234, 235, 237, 238, 239, 241, 241, 253, 257, 281, 292, 292, 295, 300, 319], "q = (1, 0, 0) ≡ (0, 1, 0)": [10, 26, 27, 30, 30, 33, 37, 43, 51, 61, 66, 81, 86, 100, 101, 110, 114, 155, 207, 215, 215, 216, 220, 224, 233, 239, 244, 250, 254, 259, 284, 290, 293, 304, 305, 305], "q = (0, 0, 1/2)": [17, 17, 26, 26, 30, 30, 46, 46, 55, 55, 71, 71, 102, 102, 108, 108, 135, 135, 209, 209, 218, 218, 224, 224, 229, 229, 246, 246, 262, 262, 288, 288, 295, 295, 308, 308], "q = (1/2, 1/2, 1/2)": [20, 20, 35, 35, 53, 53, 54, 54, 76, 76, 99, 99, 106, 106, 111, 111, 141, 141, 227, 227, 232, 232, 236, 236, 239, 239, 240, 240, 254, 254, 286, 286, 294, 294, 310, 310], "q = (1, 0, 1/2) ≡ (0, 1, 1/2)": [24, 24, 30, 30, 41, 41, 46, 46, 47, 47, 68, 68, 100, 100, 108, 108, 132, 132, 209, 209, 219, 219, 224, 224, 229, 229, 252, 252, 255, 255, 284, 284, 300, 300, 309, 309]}, "dispersion_cm-1": {"(ζ, 0, 0)": {"ζ = 0": [0, 0, 0, 29, 30, 32, 37, 43, 54, 61, 62, 85, 94, 100, 100, 113, 114, 154, 207, 214, 215, 217, 220, 225, 233, 238, 242, 246, 261, 267, 286, 291, 293, 294, 304, 306], "ζ = 1/2*": [7, 20, 22, 35, 35, 54, 55, 68, 71, 83, 84, 98, 111, 112, 117, 118, 139, 145, 225, 226, 231, 232, 235, 237, 238, 239, 241, 242, 253, 257, 281, 292, 292, 295, 300, 319], "ζ = 1": [10, 26, 27, 30, 30, 33, 37, 43, 51, 61, 66, 81, 86, 100, 101, 110, 114, 155, 207, 215, 215, 216, 220, 224, 233, 239, 244, 250, 254, 259, 284, 290, 293, 304, 305, 305]}, "(0, ζ, 0)": {"ζ = 0": [0, 0, 0, 29, 30, 32, 37, 43, 54, 61, 62, 85, 94, 100, 100, 113, 114, 154, 207, 214, 215, 217, 220, 225, 233, 238, 242, 246, 261, 267, 286, 291, 293, 294, 304, 306], "ζ = 1/2*": [7, 17, 28, 28, 30, 30, 36, 41, 53, 61, 64, 82, 91, 100, 101, 112, 114, 154, 207, 214, 215, 216, 220, 225, 233, 238, 243, 248, 258, 262, 285, 291, 293, 300, 304, 306], "ζ = 1": [10, 26, 27, 30, 30, 33, 37, 43, 51, 61, 66, 81, 86, 100, 101, 110, 114, 155, 207, 215, 215, 216, 220, 224, 233, 239, 244, 250, 254, 259, 284, 290, 293, 304, 305, 305]}, "(0, 0, ζ)": {"ζ = 0": [0, 0, 0, 29, 30, 32, 37, 43, 54, 61, 62, 85, 94, 100, 100, 113, 114, 154, 207, 214, 215, 217, 220, 225, 233, 238, 242, 246, 261, 267, 286, 291, 293, 294, 304, 306], "ζ = 1/4*": [7, 16, 20, 29, 31, 35, 39, 47, 55, 56, 59, 81, 93, 103, 111, 112, 115, 149, 207, 212, 217, 219, 220, 227, 232, 232, 245, 246, 261, 265, 286, 292, 293, 294, 306, 307], "ζ = 1/2": [17, 17, 26, 26, 30, 30, 46, 46, 55, 55, 71, 71, 102, 102, 108, 108, 135, 135, 209, 209, 218, 218, 224, 224, 229, 229, 246, 246, 262, 262, 288, 288, 295, 295, 308, 308]}}, "density_of_states": {"bin_width_cm-1": 20, "percent_of_modes": [1, 13, 8, 7, 5, 9, 4, 2, 0, 0, 5, 17, 10, 0, 11, 6]}, "mean_frequency_cm-1": 164, "mean_frequency_by_element_cm-1": {"Tl": 36, "Co": 158, "Pa": 99, "S": 230}, "debye_temperature_of_the_mean_frequency_K": 314, "widest_gap_cm-1": 52, "branch_groups": [{"branches": 18, "range_cm-1": [0, 155], "kinetic_energy_percent": {"Tl": 33, "Pa": 29, "Co": 23, "S": 15}}, {"branches": 12, "range_cm-1": [207, 267], "kinetic_energy_percent": {"S": 88}}, {"branches": 6, "range_cm-1": [280, 319], "kinetic_energy_percent": {"S": 80, "Co": 16}}], "zero_point_energy_meV_per_atom": 30.4, "vibrational_free_energy_meV_per_atom": {"50 K": 29, "100 K": 22, "200 K": -2, "298 K": -37, "600 K": -186, "1000 K": -444}, "vibrational_entropy_J_per_K_mol_atoms": {"50 K": 7.8, "100 K": 16.4, "200 K": 29.5, "298 K": 38.5, "600 K": 55.3, "1000 K": 67.9}, "isochoric_heat_capacity_J_per_K_mol_atoms": {"50 K": 9.2, "100 K": 15.8, "200 K": 21.6, "298 K": 23.3, "600 K": 24.5, "1000 K": 24.8}, "isochoric_specific_heat_at_298_K_J_per_g_K": 0.237, "mean_on_site_force_constant_N_per_m": {"Tl": 18, "Co": 108, "Pa": 198, "S": 108}, "rms_displacement_along_one_axis_at_298_K_Å": null, "rms_displacement_along_one_axis_at_0_K_Å": null, "rms_displacement_by_axis_at_298_K_Å": null}, "ground_state": {"method": "r²SCAN", "program": "dft", "energy_above_hull_meV_per_atom": 1, "magnetic_order": "ferrimagnetic", "kind_of_order_is_decided_in_this_method": false}, "notes_on_the_results": {"notes": ["The mode of 4 cm⁻¹ at q = (1/2, 1/2, 0) is within the calculation's noise of zero, and so might be imaginary.", "The zone's boundary is listed only where a wave doubles the cell. The softest mode there has 74% of its kinetic energy on Pa and 19% on S.", "A mode at Γ or on the zone's boundary is too soft, beside the calculation's noise, to be sure of its frequency or that it's real, so the displacements are unsettled and may be far off, and the sums at 50 to 200 K are less sure than the rest.", "It's calculated as a metal, without LO–TO splitting, so if the real crystal has a gap, the top of each band of modes may be too low.", "The remaining notes are on the crystal's structure and ground state.", "The ground state's moments on protactinium are the spins alone, without the orbital moments that spin–orbit coupling brings. The real moments on protactinium, and their order, may be quite different, or they may vanish.", "The magnetic order is undecided, since the lowest states are too close to rank with confidence."]}, "run_times": {"this_property": ["r²SCAN single point, 81 runs (spin-polarised): from 2.1 min (12 atoms, 256 k-points) to 40 min (24 atoms, 256 k-points) on 16 vCPUs, summing to 20 h.", "phonopy, phonon spectrum and thermal properties from given force constants (12 atoms): 2 s on 4 vCPUs (AMD EPYC).", "phonopy, phonon density of states from given force constants (12 atoms): 1 s on 4 vCPUs (AMD EPYC).", "phonopy, phonon dispersion from given force constants (12 atoms): 1 s on 4 vCPUs (AMD EPYC).", "Together these used 328 vCPU-hours."]}}